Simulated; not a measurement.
{"formula": "Y4Co2Pd", "space_group": "Cm", "property": "magnetic ground state among collinear orders", "method": {"name": "r²SCAN", "program": "dft", "known_error": "On metals of V to Ni other than oxides and halides in our tests, it told rightly whether a magnet has a net moment or is an antiferromagnet in 82 of 96, made strong magnets' net moments 14% too large on average, and gave moments to 13 of 22 that have no magnetic order. Its competing phases and elements may have used any of our builds. Put on one zero, their energies agreed within 0.13 meV per atom in nine of ten, but about one magnetic run in fifty ended in another state."}, "notes": ["The moments are spins alone, and a site's is that within a sphere whose radius is about 0.4 of its atom's shortest bond.", "A label such as Y1 counts that element's sites, in the structure's order.", "r²SCAN puts the magnetic metals Cr, Fe and Co too low in energy beside many of their compounds, so one that has been made can seem unstable, most of all where that element is among its competing phases.", "Plain r²SCAN's moments in the antiferromagnetic metals that we tested were about right where the measured ones are large, but 1 to 2 μB too high where those are about 2 μB or less. Plain r²SCAN also gives moments, small or large, to many metals that have no magnetic order."], "caution": "Some of these results are doubtful; see the notes after them.", "values": {"magnetic_order": "antiferromagnetic", "kind_of_order_is_decided_in_this_method": true, "net_moment_μB_per_formula_unit": 0.0, "site_moments_μB": {"Y1": [0.15, -0.15], "Y2": [0.06, -0.06], "Y4": [0.09, -0.09], "Y5": [0.04, -0.04], "Co1": [1.12, -1.12], "Co2": [1.51, -1.51], "Co3": [1.35, -1.35]}, "list_of_orders": [{"order": "the ground state's order (spins opposed in none of the Co2–Co3 pairs at 2.28 Å, none of the Co1–Co2 pairs at 3.75 Å, all at 3.93 Å, none of the Co3–Co3 pairs at 4.44 Å, none of the Co1–Co3 pairs at 4.54 Å and all at 4.58 Å)", "energy_meV_per_magnetic_atom": -17.6}, {"order": "spins opposed in none of the Co2–Co3 pairs at 2.28 Å, none of the Co1–Co2 pairs at 3.75 Å, none at 3.93 Å, none of the Co3–Co3 pairs at 4.44 Å, none of the Co1–Co3 pairs at 4.54 Å and all at 4.58 Å", "energy_meV_per_magnetic_atom": -9.0}, {"order": "spins opposed in none of the Co2–Co3 pairs at 2.28 Å, all of the Co1–Co2 pairs at 3.75 Å, none at 3.93 Å, none of the Co3–Co3 pairs at 4.44 Å, all of the Co1–Co3 pairs at 4.54 Å and all at 4.58 Å", "energy_meV_per_magnetic_atom": -7.9}, {"order": "spins opposed in none of the Co2–Co3 pairs at 2.28 Å, all of the Co1–Co2 pairs at 3.75 Å, all at 3.93 Å, none of the Co3–Co3 pairs at 4.44 Å, all of the Co1–Co3 pairs at 4.54 Å and all at 4.58 Å", "energy_meV_per_magnetic_atom": 0}, {"order": "spins opposed in all of the Co2–Co3 pairs at 2.28 Å, none of the Co1–Co2 pairs at 3.75 Å, none at 3.93 Å, none of the Co3–Co3 pairs at 4.44 Å, all of the Co1–Co3 pairs at 4.54 Å and all at 4.58 Å (0.5 to 1.2 μB on Co)", "energy_meV_per_magnetic_atom": 82}]}, "structure": {"cell": {"a": 11.128, "b": 8.365, "c": 7.545, "beta": 109.81}, "sites": [["Y", "2a", 0.0045, 0, 0.0316], ["Y", "2a", 0.0089, 0, 0.5072], ["Y", "2a", 0.5, 0, 1], ["Y", "2a", 0.5075, 0, 0.5312], ["Y", "4b", 0.221, 0.2478, 0.8761], ["Y", "4b", 0.238, 0.2717, 0.3737], ["Co", "2a", 0.7749, 0, 0.1366], ["Co", "2a", 0.8121, 0, 0.6886], ["Co", "4b", 0.4391, 0.276, 0.7297], ["Pd", "2a", 0.2849, 0, 0.6329], ["Pd", "2a", 0.2932, 0, 0.1755]], "relaxed_in": "r²SCAN", "starting_structure": "a calculated one from the Alexandria database"}, "ground_state": {"method": "r²SCAN", "program": "dft", "energy_above_hull_meV_per_atom": 102}, "notes_on_the_results": {"notes": ["By their coarse meshes of k-points, the list's energies can be several meV off.", "Spins are parallel out to 3.75 Å, and opposed in all of the Co1–Co2 pairs at 4.04 Å and in none of the Co1–Co3 pairs at 4.48 Å.", "This is the lowest state found from 21 collinear starts. The list's distances and energies, per Co, are from rougher runs with fewer k-points, on the structure relaxed from parallel spins. With the two compared states relaxed and with the full k-points, this state lies 29 meV per Co below the state that parallel spins led to. Some spins of a parallel start turned over by themselves, so there is no relaxed parallel state to compare with. The list leaves out further states, from −5.8 up."]}}